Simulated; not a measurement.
{"formula": "Rh2SnP", "space_group": "Pmmn", "property": "electric field gradients and quadrupole couplings", "method": {"name": "r²SCAN", "program": "dft", "known_error": "In our tests on 74 crystals, 83 quadrupole couplings of various elements lay typically 10% from the measured ones, and within 25% four times in five, though small ones can be far off."}, "notes": ["The gradients are for atoms at rest. Vzz is the tensor's principal value of largest size.", "Spin–orbit coupling is left out, which can move the gradients at and beside Sn. In our tests it moved some heavy elements' by next to nothing, and Bi's in Bi₂Se₃ by over half."], "caution": "Some of these results are doubtful; see the notes after them.", "values": {"sites": {"Rh": {"Vzz_1e21_V_per_m2": -3.16, "asymmetry": 0.22}, "Sn": {"Vzz_1e21_V_per_m2": 10.2, "asymmetry": 0.7}, "P": {"Vzz_1e21_V_per_m2": 2.9, "asymmetry": 0.23, "Vzz_axis": "along c"}}}, "structure": {"origin_choice": 2, "cell": {"a": 3.681, "b": 5.593, "c": 6.374}, "sites": [["Rh", "4e", 0.25, 0.0054, 0.19], ["Sn", "2a", 0.25, 0.25, 0.5741], ["P", "2b", 0.25, 0.75, 0.9025]], "relaxed_in": "r²SCAN", "starting_structure": "a calculated one from the Open Quantum Materials Database"}, "ground_state": {"method": "r²SCAN", "program": "dft", "energy_above_hull_meV_per_atom": 29, "magnetic_order": "none"}, "notes_on_the_results": {"notes": ["By Löwdin's projections, P's p orbital along the axis of Vzz holds 1.08 electrons, and the two across it 1.17 each on average. These counts move charge from anions to cations, so they compare only between sites with like neighbours, and to about 0.03 electron. In our tests an imbalance of under 0.2 electron followed the gradient poorly.", "At Rh and Sn, a coarser mesh of k-points may change the gradient by up to a quarter, or by 0.04 × 10²¹ V/m² where it is small.", "The remaining notes are on the crystal's structure and ground state.", "The crystal lies 29 meV per atom above another structure of this formula, one from Alexandria in space group P2_1/c."]}, "run_times": {"this_property": ["r²SCAN single point with electric field gradients, 2 runs (8 atoms): 9 s (1,344 k-points) and 17 s (2,880 k-points) on 16 vCPUs (AMD EPYC).", "r²SCAN single point (8 atoms, 672 k-points): 37 s on 4 vCPUs (Intel Xeon).", "Together these used 9.4 vCPU-minutes."]}}